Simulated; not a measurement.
{"formula": "ZnTiAs2O6", "space_group": "Pm", "property": "band gap", "method": {"name": "HSE06, without phonons or spin–orbit coupling, but for the values that name the coupling", "program": "dft"}, "notes": ["HSE06's band edges were sought on its k-mesh, at points where the ground state's bands lie at or near their edges, and where its own levels pointed to a narrower gap. So a place that symmetry doesn't fix is usually taken from those bands, and is only rough.", "Coordinates of k are in the reciprocal axes of the conventional cell."], "caution": "The crystal's structure or ground state is in some doubt; see the notes after the results.", "values": {"band_gap_eV": 4.07, "gap_type": "indirect", "valence_top_at": "zone-boundary point k = (0.5, 0.5, 0)", "conduction_bottom_at": "near k = (0.28, 0, −0.47)", "least_direct_gap_eV": 4.21, "least_direct_gap_at": "zone-boundary point k = (0.5, 0.5, 0)", "band_gap_with_spin_orbit_eV": 4.06}, "structure": {"cell": {"a": 3.911, "b": 5.671, "c": 6.163, "beta": 94.81}, "sites": [["Zn", "1a", 0, 0, 0], ["Ti", "1b", 0.0213, 0.5, 0.4494], ["As", "1a", 0.3913, 0, 0.6072], ["As", "1b", 0.3694, 0.5, 0.086], ["O", "1a", 0.5075, 0, 0.8891], ["O", "1b", 0.5509, 0.5, 0.3792], ["O", "2c", 0.086, 0.2413, 0.6298], ["O", "2c", 0.078, 0.2843, 0.1714]], "relaxed_in": "r²SCAN", "starting_structure": "a calculated one from the Alexandria database"}, "ground_state": {"method": "r²SCAN", "program": "dft", "energy_above_hull_meV_per_atom": 75, "band_gap_eV": 3.05, "magnetic_order": "none"}, "notes_on_the_results": {"notes": ["The gap with spin–orbit coupling is HSE06's, less the 0.01 eV that the coupling takes from the gap in r²SCAN on this structure.", "The remaining notes are on the crystal's structure and ground state.", "The crystal's relaxation moved far from the starting structure."], "on_the_method": {"known_error": "In our tests on 35 oxides of early transition metals to which it gave over 4 eV, HSE06's gap was always wider than the measured one, mostly an edge of absorption, by 1.0 eV on average."}}, "run_times": {"this_property": ["HSE06 single point with band energies (10 atoms, 40 k-points, bands at 10 k-points): 17 s on 16 vCPUs (AMD EPYC).", "r²SCAN+SOC single point with band energies (10 atoms, 60 k-points, with a search for the band edges over many further k-points): 16 s on 16 vCPUs (AMD EPYC).", "Together these used 8.8 vCPU-minutes.", "Of these, the runs added for a study of the band edges with spin–orbit coupling (methods run: r²SCAN+SOC) used 4.3 vCPU-minutes.", "A calculation may also rest on runs that weren't added for it."]}}